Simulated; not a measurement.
{"formula": "RuSeS", "space_group": "P2_13", "property": "lattice thermal conductivity", "of": {"temperature_K": 600}, "method": {"name": "the phonons' Boltzmann equation with three-phonon, four-phonon and isotope scattering, and wave-like tunnelling between branches, on forces from r²SCAN", "program": "The DFT code, phono3py 4.13 and FourPhonon 1.3, with our own scripts for the force constants", "known_error": "In our test of r²SCAN near 300 K on 44 crystals that are bonded in three dimensions, it lay typically 13% above single crystals' measured values and 50% above polycrystals', and one in ten was off by a factor of 2."}, "notes": ["Se and S are ordered here on sites with like surroundings, over which a real sample may mix them at random. The conductivity is the ordered model's. Scattering by disorder is left out, so the disordered alloy's may be several times lower, above all where it mixes unlike masses.", "The conductivity is a mean over directions, for the perfect lattice as it is at 0 K, whether or not that survives to this temperature.", "The force constants were fitted to the forces in 90 randomly displaced supercells, with Born charges found by perturbation theory with r²SCAN.", "The strongest bonds set the cubic forces' share, which says little of a loosely held atom.", "The carriers' medians are weighted by the heat that each mode carries, and that of the free path needn't be the product of the other two. These medians follow whichever modes still carry the heat, so more scattering can raise them.", "Branches are counted from the lowest at each wavevector.", "The phonons' mesh has 729 wavevectors, and a listed mode's share of the heat is that of all its equivalent wavevectors together. The modes nearest Γ also stand for the longer waves that the mesh misses, so their shares, and those of the lowest frequencies, depend on the mesh.", "Tunnelling between branches is in the conductivity, and is left out of the shares of the heat and of the medians.", "Wavevectors q are in the reciprocal axes of the conventional cell."], "values": {"conductivity_W_per_m_K": 10, "isotopically_pure_conductivity_W_per_m_K": 10, "conductivity_in_100_nm_grains_W_per_m_K": 6.8, "frequency_below_which_heat_is_carried_in_100_nm_grains_cm-1": {"50%": 100, "90%": 170}, "percent_of_heat_by_the_lowest_three_branches_in_100_nm_grains": 76, "lattice_thermal_diffusivity_mm2_per_s": 4.1, "isochoric_heat_capacity_MJ_per_m3_K": 2.46, "heat_carriers": {"median_free_path_nm": 42, "median_speed_km_per_s": 3.6, "median_lifetime_ps": 10, "percent_of_heat_capacity_that_carries_half_the_heat": 1.7}, "frequency_below_which_heat_is_carried_cm-1": {"50%": 92, "90%": 163}, "percent_of_heat_by_frequency_cm-1": {"0 to 40": 6, "40 to 60": 19, "60 to 80": 15, "80 to 100": 20, "100 to 120": 16, "120 to 140": 10, "140 to 160": 4, "160 to 180": 5, "180 to 200": 2, "over 200": 3}, "percent_of_heat_by_branch": {"1": 32, "2": 27, "3": 23, "4": 6, "5": 3, "6": 1, "7 to 36": 7}, "modes_that_carry_the_most_heat": [{"branch": 3, "at": "q = (1/9, 1/9, 0)", "equivalent_wavevectors": 12, "frequency_cm-1": 58, "speed_km_per_s": 6.2, "lifetime_ps": 26, "percent_of_heat": 5.6}, {"branch": 1, "at": "q = (2/9, 1/9, 1/9)", "equivalent_wavevectors": 24, "frequency_cm-1": 61, "speed_km_per_s": 3.9, "lifetime_ps": 22, "percent_of_heat": 2.8}, {"branch": 3, "at": "q = (1/9, 0, 0)", "equivalent_wavevectors": 6, "frequency_cm-1": 46, "speed_km_per_s": 7.0, "lifetime_ps": 16, "percent_of_heat": 2.6}, {"branch": 3, "at": "q = (2/9, 1/9, 1/9)", "equivalent_wavevectors": 24, "frequency_cm-1": 98, "speed_km_per_s": 5.6, "lifetime_ps": 9.6, "percent_of_heat": 2.5}, {"branch": 2, "at": "q = (2/9, 1/9, 1/9)", "equivalent_wavevectors": 24, "frequency_cm-1": 65, "speed_km_per_s": 4.2, "lifetime_ps": 17, "percent_of_heat": 2.4}, {"branch": 1, "at": "q = (1/9, 0, 0)", "equivalent_wavevectors": 6, "frequency_cm-1": 23, "speed_km_per_s": 3.6, "lifetime_ps": 55, "percent_of_heat": 2.3}, {"branch": 1, "at": "q = (1/9, 1/9, 0)", "equivalent_wavevectors": 12, "frequency_cm-1": 32, "speed_km_per_s": 3.6, "lifetime_ps": 29, "percent_of_heat": 2.1}, {"branch": 3, "at": "q = (1/9, 1/9, 1/9)", "equivalent_wavevectors": 8, "frequency_cm-1": 68, "speed_km_per_s": 5.9, "lifetime_ps": 17, "percent_of_heat": 2.0}], "heat_capacity_weighted_anharmonic_linewidth_percent_of_frequency": 0.74, "cubic_forces_at_classical_thermal_displacements_percent_of_harmonic": 14, "four_phonon_percent_of_heat_carrying_phonons_scattering": 3, "tunnelling_percent_of_conductivity": 2}, "structure": {"cell": {"a": 5.804}, "sites": [["Ru", "4a", 0.008, 0.008, 0.008], ["Se", "4a", 0.3821, 0.3821, 0.3821], ["S", "4a", 0.6151, 0.6151, 0.6151]], "relaxed_in": "r²SCAN", "starting_structure": "a calculated one from the Materials Project"}, "ground_state": {"method": "r²SCAN", "program": "dft", "energy_above_hull_meV_per_atom": 18, "magnetic_order": "none"}, "notes_on_the_results": {"notes": ["The conductivity would be 4% higher without four-phonon scattering, and 1% higher in the relaxation-time approximation.", "Our own correction for the longest sound waves, which phono3py's mesh samples poorly, gives 8% of the conductivity.", "The grains' walls are taken to scatter every phonon. The conductivity in grains includes 0.22 W/(m K) of tunnelling, which was calculated again with the walls' scattering added to the modes' widths.", "By the fitted force constants, the lowest optical mode at Γ is 154 cm⁻¹, with 55% of its kinetic energy on Ru and 40% on Se; and the lowest mode of the waves that double the cell, at X, is 99 cm⁻¹, moving the atoms mostly across the wavevector, with 47% of its kinetic energy on Ru, 40% on Se and 13% on S. A mode can be low because its atoms are heavy, so these shares needn't show which atom is held most loosely.", "A separate calculation of its harmonic spectrum, by frozen waves, found no imaginary mode at its own wavevectors.", "The remaining notes are on the crystal's structure and ground state.", "At its size, the gap in r²SCAN is typically 20 to 40% too narrow, by our tests, and can be under half the real one."]}, "run_times": {"this_property": ["Drawing of randomly displaced supercells: 1 s on 4 vCPUs (Intel Xeon).", "r²SCAN single point, 68 runs: from 8 s (48 atoms, 2×2×2 k-mesh) to 23 s (60 atoms, 16 k-points) on 16 vCPUs (AMD EPYC), summing to 16 min.", "r²SCAN single point, 26 runs: from 19 s (36 atoms, 2×2×2 k-mesh) to 28 s (36 atoms, 12 k-points) on 4 vCPUs (AMD EPYC), summing to 10 min.", "r²SCAN DFPT permittivity and Born charges with their ground state (12 atoms, 108 k-points, further k-points of its own for the field's response): 18 s on 16 vCPUs (AMD EPYC).", "phono3py and FourPhonon, phonon Boltzmann transport with three-phonon scattering and randomly sampled four-phonon processes, after a fit of force constants to given forces (12 atoms, 729 three-phonon q-points): 1.9 min on 16 vCPUs (AMD EPYC).", "Together these used 5.6 vCPU-hours."]}}